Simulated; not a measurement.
{"formula": "RuSeS", "space_group": "Fdd2", "property": "Bader charges", "method": {"name": "r²SCAN, with Bader's analysis of the density", "program": "our DFT code", "known_error": "In our tests on over 100 crystals, our DFT code's and VASP's mean charges of an element differed by 0.01 e in the median, and by about 0.3 e at most, in perchlorates, where our DFT code's match a calculation with all the electrons."}, "notes": ["A Bader charge is not an oxidation state: in a salt it's usually smaller, and in an alloy it also counts how the atoms share the space.", "Our own script averages the atoms' charges, and gives any maximum of the density on a bond between two like atoms of a non-metal or metalloid to those atoms."], "caution": "The crystal's structure or ground state is in some doubt; see the notes after the results.", "structure": {"cell": {"a": 9.493, "b": 11.652, "c": 7.342}, "sites": [["Ru", "16b", 0.0038, 0.244, 0], ["Se", "16b", 0.1021, 0.0652, 0.5001], ["S", "16b", 0.1026, 0.0585, 0.9997]], "relaxed_in": "r²SCAN", "starting_structure": "a calculated one from the Alexandria database"}, "values": {"mean_charges_e": {"Ru": 0.56, "Se": -0.18, "S": -0.38}, "mean_basin_volumes_Å3": {"Ru": 14.6, "Se": 18.8, "S": 17.4}}, "ground_state": {"method": "r²SCAN", "program": "our DFT code", "energy_above_hull_meV_per_atom": 64, "magnetic_order": "none"}, "notes_on_the_results": {"notes": ["The remaining notes are on the crystal's structure and ground state.", "Another structure of this formula, one from the Materials Project in space group P2_13, lies 45 meV per atom below the crystal.", "At its size, the gap in r²SCAN is typically 20 to 40% too narrow, by our tests, and can be under half the real one."]}, "run_times": {"this_property": ["Our DFT code, r²SCAN single point with Bader charges (12 atoms, 192 k-points): 36 s on 4 vCPUs (AMD EPYC)."]}}